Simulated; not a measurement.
{"formula": "Ca3Mg2Al7", "space_group": "R-3m", "property": "optical response and colour of a metal", "method": {"name": "r²SCAN", "program": "dft", "known_error": "In our tests on 21 metals, its reflectance near 633 nm missed the measured one by 4 percentage points in the median, but by 19 to 28 in copper, TiN and AuAl₂, and in an earlier test by 38 in VN."}, "notes": ["The spectrum is that of independent particles, without local fields or spin–orbit coupling. The free electrons' damping isn't calculated, but taken as 0.1 eV. The transitions between bands are smeared by 0.1 eV, and their lifetimes, which would smooth peaks and dips, are left out.", "A reflectance is a flat surface's at normal incidence, and the colour is that of its mirror reflection in daylight. They and ε are means over polarisations. The film is free-standing and has that mean ε, and the sunlight is AM1.5G. The sphere is far smaller than the wavelength, and a value for a range is a mean over photon energy. The dip is the lowest clear local minimum from 390 to 750 nm, and its place is only rough.", "The lowest plasmon is taken as the first energy at which ε₁ rises through zero with an ε₂ under 2, or under 5 if that zero is sharp. The strongest peak of energy loss can lie far higher. Over 8 eV ε₁ often grazes zero, so the plasmon can be many eV wide, and another zero could have counted. Its energy hasn't been tested against measurement."], "structure": {"cell": {"a": 5.705, "c": 27.305}, "sites": [["Ca", "3a", 0, 0, 0], ["Ca", "6c", 0, 0, 0.1421], ["Mg", "6c", 0, 0, 0.3347], ["Al", "3b", 0, 0, 0.5], ["Al", "18h", 0.1638, 0.8362, 0.2476]], "relaxed_in": "r²SCAN", "starting_structure": "a calculated one from the Alexandria database"}, "values": {"unscreened_plasma_energy_of_free_electrons_eV": 4.82, "least_unscreened_plasma_energy_over_polarisations_eV": 4.17, "polarisation_of_plasmon_and_onset": "across c", "lowest_plasmon_eV": 12.88, "interband_onset_eV": null, "reflectance_percent": {"450 nm": 64, "550 nm": 64, "633 nm": 62, "650 nm": 62}, "permittivity_at_633_nm": {"ε1": -6.1, "ε2": 24}, "dip_in_reflectance": {"wavelength_nm": 660, "reflectance_percent": 62}, "interband_ε2": {"0.5 eV": 83, "0.75 eV": 59, "1 eV": 42, "1.25 eV": 35, "1.5 eV": 26, "2 eV": 24, "3 eV": 15, "5 eV": 3.6}, "plasmonic_quality_−ε1/ε2_at_633_nm": 0.25, "colour_CIELAB": {"L*": 84, "a*": -1, "b*": 0, "C*": 2}, "sunlight_absorbed_by_an_opaque_piece_percent": 32, "daylight_through_a_10_nm_film_percent": 18, "width_of_hyperbolic_range_eV": 0.0, "absorption_of_a_small_sphere_in_water_um2_per_um3": {"400 to 700 nm": 13, "700 to 1350 nm": 4.4}, "mean_interband_ε2_from_800_to_2500_nm": 47}, "ground_state": {"method": "r²SCAN", "program": "dft", "energy_above_hull_meV_per_atom": 22, "magnetic_order": "none"}, "notes_on_the_results": {"notes": ["The free electrons' plasma energy is 4.82 eV (5.1 across c and 4.2 along c). The plasmon is given for light polarised across c, where the crystal conducts best. With the transitions between bands, the lowest plasmon lies at 12.88 eV, where that polarisation's ε₁ rises through zero and ε₂, with the free electrons' part, is 0.07.", "For light polarised across c, the ε₂ of the transitions between bands is already over 1 at 0.3 eV, the lowest energy that is looked at, so no onset is given. A clear window, in which it stays under 1 just above the plasmon, is looked for only where the plasmon lies under 5 eV.", "The absorption of a small sphere of it in water has no strong, clear peak between 0.5 and 5 eV, but rises to 115 μm² per μm³ by 5 eV. The sphere's plasmon needs ε₁ near −3.5 and a small ε₂."]}, "run_times": {"this_property": ["r²SCAN single point with independent-particle optics (12 atoms, 256 k-points, 125 bands, k·p interpolation between the k-points): 72 s on 4 vCPUs (AMD EPYC)."]}}